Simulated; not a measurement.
{"material": "amorphous SiO₂/largely crystalline HfO₂ with an oxide layer of Ge", "family": "dipole layers between amorphous silica and largely crystalline hafnia", "design": {"dopant": "Ge", "codopant": null, "share": 50}, "added_cations_1e14_per_cm2": {"Ge": 7.26}, "method": "Learned potentials made this structure. NEP89 quenched the two films, and PET-MAD relaxed them, and then, with every mass set to 25 u, melted the middle of the stack at 5000 K, held it at 3200 K for 4.5 ps, cooled it to 1400 K in 9 ps and then to 100 K, and relaxed it. r²SCAN at 500 eV (PAW, Γ point, dipole correction) then relaxed it for up to 12 steps, towards 0.12 eV/Å. Atoms tagged 0 stayed where the potentials put them, and those tagged 2 moved as one body. The undoped stacks' and crystalline oxides' values were calculated beforehand in the DFT code, with the same PAW files. A threshold shift is the vacuum step of a blank, which is the same stack with a layer of HfO₂, less this stack's.", "check_against_measurements": "This method missed its check: for six elements, differences between mean shifts were 0.32 V off, where 0.25 was allowed and predicting no change gives 0.44. That supports a large change's direction, and not its size. The other quantities are unchecked. No measured shift was compared for Ge.", "limits": "There is no silicon channel, gate metal or fixed charge, and the layer was put at the interface by hand. The potentials have no explicit long-range electrostatics. PET-MAD's energies favour large dipoles more than r²SCAN's do, so it probably exaggerates differences between layers. The slab's free faces can set its gap. The melt's height is fixed by an assumed volume for each oxide, which the added thickness mostly repeats.", "note": "This is one small glass. Its step scatters from glass to glass by 0.6 to 1.2 V, depending on the layer, so only the mean of many is a prediction. A state's shares are as the DFT code divides it among the atoms, and another division would give other shares.", "zero_of_the_shifts": "The blank only adds HfO₂ to HfO₂, which should shift nothing, yet its vacuum step lies 0.26 ± 0.05 V from that of the stack with no layer, for an unknown cause. So the zero of these shifts is unsure by about that much, and those from the blank were mostly more negative than the measured ones.", "threshold_shift_of_all_cells_V": {"mean": 0.011, "standard_error": 0.078, "cells": 122, "mean_from_the_stack_with_no_layer": 0.277}, "r2SCAN": {"vacuum_step_hafnia_less_silica_eV": -1.341, "slab_gap_eV": 3.875, "highest_filled_state_shares": {"O": 0.96, "Si": 0.0, "Hf": 0.04, "Ge": 0.0}, "lowest_empty_state_shares": {"O": 0.6, "Si": 0.02, "Hf": 0.09, "Ge": 0.29}, "threshold_shift_V": 0.376, "largest_force_left_eV_per_angstrom": 0.081, "dopants": {"Ge": {"effective_coordination_number": 3.96, "oxygen_bond_angstrom": 1.748, "share_of_its_oxygens_on_Si": 0.32, "share_of_its_oxygens_on_Hf": 0.44}}, "Si_O_Si_bridges": 43, "oxygens_on_one_Si": 10, "O_O_bonds": 0}, "HSE06_on_that_structure": {"vacuum_step_hafnia_less_silica_eV": -1.418, "slab_gap_eV": 4.99}, "structure_from_the_learned_potentials": {"cell_angstrom": [10.5, 10.5, 29.0], "elements": "O Si Si Si O O O Si O O O O O O O Si O O Si Si O O Si O O Si O O Si O Si O Si O Si O O O Si O O O O O Si Si O O O Si O O O O Si O O Si O O O O O Si O Si O Si Si Si O O O O Hf O O O Hf Hf O Hf O Hf Hf O O Hf O O O O Hf O O O O Hf Hf O O O Hf O O Hf O O O O Hf O Hf Hf O O Hf Hf Hf O O O O O O O O O Hf O O Hf Hf Hf Hf O O O O Hf O O O O O Ge O O O Ge O O O O O O O O Ge O O Ge Ge Ge Ge O O Ge", "tags": "000101011001010100111011011100010111100000010000100101010111101011000101121212111112222212121112122222221121222112121211212212111121221211222111111111111111111111111111", "positions_angstrom": [[7.743, 0.365, 5.497], [9.655, 6.299, 8.115], [7.18, 1.645, 6.372], [8.155, 7.112, 10.791], [1.966, 5.513, 5.699], [2.562, 4.292, 9.386], [10.245, 7.582, 7.33], [2.672, 9.165, 10.186], [2.241, 0.142, 10.755], [6.762, 8.245, 5.302], [7.498, 1.3, 7.95], [10.189, 1.011, 10.643], [8.402, 5.485, 7.465], [4.533, 2.25, 13.526], [0.429, 5.288, 8.037], [9.838, 0.804, 12.201], [3.124, 0.401, 6.723], [3.268, 7.054, 7.461], [9.753, 8.49, 12.871], [2.418, 4.047, 10.94], [8.071, 5.808, 11.758], [9.973, 4.476, 5.745], [7.665, 4.936, 13.043], [6.139, 4.463, 12.906], [5.882, 6.712, 7.29], [1.662, 6.897, 12.076], [6.716, 7.613, 10.233], [7.123, 10.355, 10.109], [1.796, 0.036, 7.593], [5.55, 1.588, 6.172], [4.544, 6.226, 8.048], [1.853, 7.906, 10.807], [3.195, 3.532, 8.14], [9.178, 6.759, 9.589], [9.874, 3.189, 13.977], [0.005, 1.975, 13.111], [8.524, 3.582, 13.174], [1.057, 1.199, 8.488], [6.973, 10.341, 8.499], [4.412, 6.795, 5.163], [4.245, 4.676, 7.665], [9.366, 8.758, 5.311], [4.045, 2.17, 8.248], [3.928, 3.94, 11.468], [7.913, 9.271, 5.891], [8.308, 4.665, 6.068], [7.144, 5.593, 5.264], [2.264, 9.379, 8.638], [7.172, 2.42, 16.928], [2.872, 6.86, 5.883], [5.365, 10.351, 8.141], [4.576, 6.38, 9.64], [7.734, 9.245, 7.54], [4.251, 8.828, 10.475], [6.051, 6.814, 5.678], [1.632, 2.63, 10.941], [7.751, 3.126, 6.042], [6.843, 0.641, 11.506], [0.552, 10.347, 15.493], [5.172, 6.881, 12.163], [2.748, 7.29, 13.221], [1.903, 3.441, 7.128], [8.668, 8.354, 11.682], [0.908, 4.65, 6.604], [1.711, 5.326, 11.641], [5.159, 7.479, 10.668], [0.64, 10.018, 6.622], [0.274, 8.526, 6.131], [4.538, 0.976, 7.29], [1.205, 1.271, 10.148], [1.712, 7.989, 5.493], [8.225, 0.774, 12.338], [0.373, 7.124, 16.06], [2.22, 5.765, 22.016], [10.146, 2.143, 19.729], [10.193, 2.27, 21.809], [9.591, 2.492, 15.45], [2.221, 9.265, 22.019], [4.716, 2.19, 19.75], [10.274, 5.738, 19.527], [8.2, 5.744, 19.375], [2.409, 7.515, 17.525], [9.45, 4.594, 17.563], [3.687, 9.264, 23.416], [6.351, 0.521, 22.314], [7.466, 2.272, 22.017], [4.938, 5.77, 21.832], [6.351, 7.519, 22.315], [0.105, 4.552, 14.352], [4.982, 0.518, 23.789], [5.362, 7.316, 14.821], [7.797, 4.021, 23.833], [10.418, 9.257, 19.64], [2.986, 2.596, 18.951], [6.607, 5.816, 17.159], [7.464, 9.271, 22.019], [1.965, 3.922, 16.221], [3.686, 2.264, 23.416], [8.943, 2.269, 23.397], [10.236, 7.52, 23.764], [7.795, 0.522, 23.832], [10.192, 5.768, 21.809], [3.686, 5.764, 23.414], [4.938, 9.27, 21.833], [0.69, 7.469, 20.217], [2.328, 0.807, 18.447], [2.538, 7.514, 23.833], [1.184, 9.362, 18.074], [2.539, 4.014, 23.832], [4.982, 7.516, 23.79], [1.107, 0.514, 22.297], [9.243, 8.082, 18.419], [9.625, 8.624, 16.195], [1.107, 4.014, 22.294], [3.667, 0.278, 19.833], [2.538, 0.514, 23.837], [7.447, 4.145, 18.181], [8.943, 5.768, 23.397], [0.369, 5.105, 16.292], [5.996, 3.732, 19.544], [10.237, 4.016, 23.765], [9.0, 0.226, 19.607], [10.234, 0.519, 23.765], [4.982, 4.018, 23.79], [6.243, 0.633, 20.195], [4.939, 2.271, 21.833], [5.298, 1.212, 17.981], [3.613, 6.089, 16.814], [5.062, 9.284, 19.705], [6.26, 7.64, 20.162], [2.221, 2.263, 22.018], [7.342, 7.396, 18.485], [1.106, 7.515, 22.294], [8.942, 9.269, 23.397], [7.435, 0.72, 18.423], [7.466, 5.77, 22.018], [1.175, 5.954, 18.126], [8.849, 0.074, 16.863], [7.797, 7.519, 23.831], [6.351, 4.02, 22.315], [10.192, 9.269, 21.809], [0.976, 0.57, 20.149], [3.736, 8.224, 18.764], [0.48, 3.957, 20.109], [4.828, 3.528, 16.352], [4.276, 6.577, 13.633], [8.341, 2.576, 19.14], [6.21, 2.124, 11.208], [3.839, 4.995, 14.229], [6.777, 6.642, 15.559], [5.769, 10.358, 12.481], [9.088, 8.553, 14.322], [7.722, 7.866, 16.378], [0.437, 1.726, 17.82], [7.782, 5.745, 14.464], [0.232, 7.215, 12.737], [2.923, 0.833, 16.529], [3.172, 10.355, 13.836], [5.521, 1.952, 16.402], [2.759, 8.54, 15.858], [5.621, 0.598, 15.294], [4.77, 0.542, 13.743], [2.393, 10.132, 15.398], [3.513, 4.612, 15.934], [5.235, 3.163, 12.232], [0.01, 9.906, 12.659], [6.602, 9.351, 18.294], [10.149, 1.153, 16.358]]}, "structure_after_r2SCAN": {"cell_angstrom": [10.5, 10.5, 29.0], "elements": "O Si Si Si O O O Si O O O O O O O Si O O Si Si O O Si O O Si O O Si O Si O Si O Si O O O Si O O O O O Si Si O O O Si O O O O Si O O Si O O O O O Si O Si O Si Si Si O O O O Hf O O O Hf Hf O Hf O Hf Hf O O Hf O O O O Hf O O O O Hf Hf O O O Hf O O Hf O O O O Hf O Hf Hf O O Hf Hf Hf O O O O O O O O O Hf O O Hf Hf Hf Hf O O O O Hf O O O O O Ge O O O Ge O O O O O O O O Ge O O Ge Ge Ge Ge O O Ge", "tags": "000101011001010100111011011100010111100000010000100101010111101011000101121212111112222212121112122222221121222112121211212212111121221211222111111111111111111111111111", "positions_angstrom": [[7.743, 0.365, 5.497], [9.655, 6.299, 8.115], [7.18, 1.645, 6.372], [8.139, 6.942, 10.84], [1.966, 5.513, 5.699], [2.556, 4.255, 9.397], [10.245, 7.582, 7.33], [2.682, 9.125, 10.189], [2.266, 0.109, 10.761], [6.762, 8.245, 5.302], [7.498, 1.3, 7.95], [10.192, 0.837, 10.64], [8.402, 5.485, 7.465], [4.43, 2.021, 13.505], [0.429, 5.288, 8.037], [9.825, 0.635, 12.197], [3.124, 0.401, 6.723], [3.268, 7.054, 7.461], [9.738, 8.314, 12.932], [2.395, 3.963, 10.939], [8.066, 5.588, 11.756], [9.973, 4.476, 5.745], [7.644, 4.717, 13.05], [6.106, 4.272, 12.912], [5.882, 6.712, 7.29], [1.687, 6.821, 12.083], [6.707, 7.467, 10.292], [7.127, 10.261, 10.101], [1.796, 0.036, 7.593], [5.55, 1.588, 6.172], [4.544, 6.226, 8.048], [1.869, 7.866, 10.835], [3.195, 3.532, 8.14], [9.175, 6.695, 9.614], [9.847, 2.952, 14.024], [0.002, 1.802, 13.099], [8.479, 3.352, 13.247], [1.057, 1.199, 8.488], [6.973, 10.341, 8.499], [4.412, 6.795, 5.163], [4.245, 4.676, 7.665], [9.366, 8.758, 5.311], [4.045, 2.17, 8.248], [3.898, 3.769, 11.462], [7.913, 9.271, 5.891], [8.308, 4.665, 6.068], [7.144, 5.593, 5.264], [2.264, 9.379, 8.638], [7.246, 2.141, 17.006], [2.872, 6.86, 5.883], [5.365, 10.351, 8.141], [4.548, 6.332, 9.642], [7.734, 9.245, 7.54], [4.258, 8.758, 10.487], [6.051, 6.814, 5.678], [1.539, 2.589, 10.922], [7.751, 3.126, 6.042], [6.829, 0.493, 11.522], [0.624, 10.034, 15.563], [5.132, 6.756, 12.192], [2.756, 7.159, 13.257], [1.903, 3.441, 7.128], [8.606, 8.154, 11.794], [0.908, 4.65, 6.604], [1.738, 5.258, 11.641], [5.142, 7.388, 10.706], [0.64, 10.018, 6.622], [0.274, 8.526, 6.131], [4.538, 0.976, 7.29], [1.188, 1.205, 10.15], [1.712, 7.989, 5.493], [8.215, 0.624, 12.341], [0.364, 6.759, 16.174], [2.253, 5.323, 22.104], [10.186, 1.725, 19.815], [10.226, 1.827, 21.898], [9.662, 2.186, 15.492], [2.254, 8.823, 22.107], [4.757, 1.797, 19.838], [10.345, 5.306, 19.609], [8.273, 5.39, 19.468], [2.442, 7.136, 17.588], [9.52, 4.187, 17.697], [3.72, 8.822, 23.505], [6.384, 0.079, 22.403], [7.499, 1.83, 22.105], [4.971, 5.328, 21.92], [6.384, 7.077, 22.403], [0.049, 4.319, 14.433], [5.014, 0.076, 23.877], [5.367, 7.036, 14.902], [7.83, 3.579, 23.921], [10.469, 8.844, 19.73], [3.024, 2.193, 19.044], [6.676, 5.45, 17.225], [7.496, 8.828, 22.108], [2.005, 3.572, 16.18], [3.719, 1.821, 23.505], [8.976, 1.827, 23.485], [10.268, 7.077, 23.852], [7.828, 0.08, 23.92], [10.225, 5.326, 21.898], [3.718, 5.322, 23.502], [4.971, 8.827, 21.922], [0.734, 7.046, 20.293], [2.371, 0.404, 18.53], [2.571, 7.071, 23.921], [1.219, 8.97, 18.15], [2.572, 3.572, 23.92], [5.015, 7.073, 23.878], [1.14, 0.072, 22.386], [9.272, 7.744, 18.492], [9.655, 8.289, 16.282], [1.139, 3.572, 22.383], [3.733, -0.119, 19.884], [2.571, 0.072, 23.926], [7.503, 3.783, 18.329], [8.976, 5.326, 23.485], [0.395, 4.734, 16.384], [6.062, 3.344, 19.698], [10.27, 3.574, 23.854], [9.053, -0.172, 19.674], [10.267, 0.077, 23.853], [5.015, 3.576, 23.879], [6.28, 0.224, 20.268], [4.972, 1.829, 21.922], [5.379, 0.92, 18.035], [3.636, 5.734, 16.837], [5.116, 8.873, 19.789], [6.313, 7.23, 20.237], [2.254, 1.821, 22.107], [7.397, 7.027, 18.559], [1.139, 7.073, 22.383], [8.975, 8.826, 23.485], [7.486, 0.348, 18.5], [7.498, 5.327, 22.106], [1.237, 5.552, 18.194], [8.896, -0.236, 16.922], [7.829, 7.077, 23.92], [6.384, 3.578, 22.404], [10.224, 8.827, 21.898], [1.026, 0.151, 20.232], [3.794, 7.851, 18.797], [0.538, 3.529, 20.201], [4.889, 3.241, 16.274], [4.262, 6.393, 13.668], [8.382, 2.183, 19.249], [6.167, 1.962, 11.242], [3.8, 4.788, 14.203], [6.775, 6.33, 15.634], [5.79, 10.174, 12.501], [9.139, 8.328, 14.411], [7.755, 7.532, 16.451], [0.485, 1.358, 17.892], [7.764, 5.528, 14.465], [0.248, 7.079, 12.74], [3.023, 0.415, 16.636], [3.251, 10.046, 13.922], [5.607, 1.691, 16.465], [2.738, 8.161, 15.904], [5.712, 0.416, 15.28], [4.795, 0.34, 13.776], [2.454, 9.774, 15.464], [3.54, 4.295, 15.894], [5.17, 2.98, 12.263], [-0.035, 9.739, 12.688], [6.636, 8.978, 18.376], [10.202, 0.834, 16.402]]}, "run_times": ["melt and quench of 2 cells with the learned potential PET-MAD, 64 runs (168 atoms): 2,081 to 5,471 s each on 4 vCPUs (AMD EPYC, Intel Xeon).", "r²SCAN relaxation, 127 runs (168 atoms): 105 to 749 s each on 16 vCPUs (AMD EPYC, Intel Xeon).", "HSE06 single point, 4 runs (168 atoms): 431 to 1,491 s each on 16 vCPUs (AMD EPYC, Intel Xeon)."]}